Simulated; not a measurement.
{"formula": "NaSnP", "space_group": "P6_3mc", "property": "quasiparticle band gap", "method": {"name": "G₀W₀ from r²SCAN, without phonons or spin–orbit coupling, but for the values that name the coupling", "program": "dft", "known_error": "In our tests on 16 semiconductors with heavy atoms, none an oxide, G₀W₀ from r²SCAN missed the measured band gap by 0.2 eV on average without spin–orbit coupling, and by 0.13 with it."}, "notes": ["For the gap with spin–orbit coupling, each band edge is moved as the coupling moves it in r²SCAN.", "The DFT code gives the quasiparticle levels, and our own scripts extrapolate them in plane waves and k-points and interpolate them onto a denser mesh of k-points.", "Coordinates of k are in the reciprocal axes of the conventional cell."], "structure": {"cell": {"a": 3.887, "c": 11.529}, "sites": [["Na", "2b", "1/3", "2/3", 0], ["Sn", "2a", 0, 0, 0.2215], ["P", "2b", "1/3", "2/3", 0.3353]], "relaxed_in": "r²SCAN+rVV10", "starting_structure": "a calculated one from the Materials Project"}, "values": {"band_gap_eV": 1.36, "gap_type": "indirect", "valence_top_at": "near k = (0.06, 0.05, 0)", "conduction_bottom_at": "near k = (0.4, 0, 0)", "least_direct_gap_eV": 2.0, "least_direct_gap_at": "Γ", "numerical_error_eV": 0.06, "quasiparticle_weight_at_valence_top": 0.75, "quasiparticle_weight_at_conduction_bottom": 0.78, "gap_between_the_same_states_in_r²SCAN_eV": 0.87, "gap_between_the_same_states_with_bare_exchange_eV": 5.3, "band_gap_with_spin_orbit_eV": 1.33, "least_direct_gap_with_spin_orbit_eV": 1.99}, "measured": ["Measured: optical gap 0.95 eV (from a Tauc plot for an indirect gap, at an unstated temperature, by diffuse reflectance)."], "ground_state": {"method": "r²SCAN+rVV10", "program": "dft", "energy_above_hull_meV_per_atom": 0, "band_gap_eV": 0.84, "band_gap_with_spin_orbit_eV": 0.81, "magnetic_order": "none"}, "notes_on_the_results": {"notes": ["G₀W₀ starts from r²SCAN without rVV10, whose gap on this structure is 0.87 eV.", "On 144 k-points, with the screening and the empty bands cut off at 100 eV, G₀W₀'s gap is an unconverged 1.26 eV. Extrapolating the mesh, from 72 and 144 points, changes that by +0.02 eV. Extrapolating the basis, by runs with harder PAW files and cutoffs of up to 260 eV on a coarser mesh, and by a remainder that is fitted to higher cutoffs in small cells, changes it by +0.08 eV. An edge lies between the mesh's points, where the correction is interpolated. The numerical error is about ±0.06 eV, mostly from the basis."]}, "run_times": {"this_property": ["G₀W₀@r²SCAN quasiparticle energies with their ground state, 5 runs (6 atoms): from 8 s (4 k-points, 371 bands, 100 eV screening cutoff) to 89 s (72 k-points, 371 bands, 100 eV screening cutoff) on 4 vCPUs (Intel Xeon), summing to 2.6 min.", "G₀W₀@r²SCAN quasiparticle energies with their ground state (6 atoms, 144 k-points, 371 bands, 100 eV screening cutoff): 46 s on 16 vCPUs (Intel Xeon).", "r²SCAN+rVV10 single point with band energies, 2 runs (6 atoms, 192 k-points): 6 s (bands at 3 k-points) and 13 s (bands at 24 k-points) on 4 vCPUs (Intel Xeon).", "r²SCAN single point, 2 runs (6 atoms): 7 s (72 k-points) and 8 s (400 k-points) on 4 vCPUs (AMD EPYC).", "r²SCAN single point with band energies, 3 runs (6 atoms, 192 k-points): from 7 s (bands at 14 k-points) to 18 s (bands at 92 k-points) on 4 vCPUs (AMD EPYC), summing to 34 s.", "r²SCAN+SOC single point with band energies (6 atoms, 147 k-points, with a search for the band edges over many further k-points): 6 s on 16 vCPUs (AMD EPYC).", "r²SCAN single point with band energies (6 atoms, 192 k-points, bands at 3 k-points): 9 s on 4 vCPUs (Intel Xeon).", "Together these used 29 vCPU-minutes."]}}